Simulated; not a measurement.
{"formula": "Sc2TeSe2", "space_group": "Immm", "property": "point defect", "of": {"defect": "Mg on Sc's site"}, "method": {"name": "r²SCAN+rVV10 supercell at one k-point, searched from several starting structures in PBEsol, corrected for its size, and set against HSE06's band edges", "program": "VASP 6.6.1, with our DFT code for the band edges and the permittivity, and pydefect 0.10.1 for the correction", "known_error": "Twenty-four acceptors' levels were 0.26 eV from measured ones on average, and mostly too deep; formation energies were 0.5 eV off for Schottky and Frenkel pairs, nearly all in halides, and a like calculation of neutral oxygen vacancies was 0.8 eV off."}, "notes": ["Charges from +1 to −1 were calculated, in a supercell of 50 atoms whose images lie 11.4 Å apart. There, at one mean-value k-point, away from Γ, VASP relaxed eight defect structures with PBEsol, and then, with r²SCAN+rVV10, the best at each charge that the defect held. A relaxation stops, often at its first step in the second functional, once it is predicted to gain under 4 meV more in the first or 8 meV in the second, and that gain is counted. One that runs out of steps may have up to 50 meV left. The size correction (after Kumagai and Oba) uses a static permittivity of 17 to 25 by axis.", "Only the nearest neighbours are listed, so longer bonds may be left out.", "The remaining notes are on the crystal's structure and ground state.", "Without spin–orbit coupling, a narrow gap in r²SCAN+rVV10 of a compound of Sb, Te, Hg or Tl can be too wide as well as too narrow.", "With spin–orbit coupling a gap in r²SCAN+rVV10 is usually too narrow, so it needn't be nearer the real one than the gap without."], "caution": "Some of these results are doubtful; see the notes after them.", "values": {"host_band_gap_eV": 1.34, "stable_charges": [0, -1], "transition_levels": [{"charges": "0/-1", "above_valence_band_eV": 0.01, "below_conduction_band_eV": 1.33, "kind": "shallow acceptor"}], "formation_energy_with_fermi_level_at_valence_band_top_eV": {"0": 1.02, "-1": 1.03}, "formation_energy_with_fermi_level_in_mid_gap_eV": 0.36, "growth_for_these_energies": {"favours_the_defect": "most", "chemical_potentials_from_elements_at_0_K_eV": {"Mg": -1.97, "Sc": -3.47}, "in_equilibrium_with": ["the phases into which the crystal would decompose, in its place", "solid Sc₂Te₃ from the Materials Project", "solid MgTe from the Materials Project", "solid MgTe₂ from the Materials Project"]}}, "structure": {"cell": {"a": 3.96, "b": 5.354, "c": 12.522}, "sites": [["Sc", "4i", 0, 0, 0.1687], ["Te", "2b", 0, 0.5, 0.5], ["Se", "4j", 0.5, 0, 0.3142]], "relaxed_in": "r²SCAN+rVV10", "starting_structure": "a calculated one, made by putting other elements into a structure from the Materials Project or the Crystallography Open Database and relaxing it with the learned potential PET-OMat"}, "ground_state": {"method": "r²SCAN+rVV10", "program": "our DFT code", "energy_above_hull_meV_per_atom": 33, "magnetic_order": "none"}, "notes_on_the_results": {"notes": ["Aligned by the mean electrostatic potential, HSE06's valence-band top lies 0.16 eV below r²SCAN+rVV10's, and its conduction-band bottom 0.26 eV above r²SCAN+rVV10's, whose gap is 0.91 eV with the supercell's settings. These values leave out spin–orbit coupling, which narrows the ground state's gap by 0.15 eV. Unless it is said below, a deep level stays put while those edges move, so its depth changes by that edge's shift.", "The level (0/−1) is shallow: no deeper state of its hole was found by a search that began in PBEsol, and a hydrogen-like model with a calculated band mass of 0.27 free-electron masses binds it by under 0.01 eV.", "At a charge of −1, it has 4 Se at 2.68 Å and 2 Te at 2.94 Å, where Sc had 4 Se at 2.69 Å and 2 Te at 2.90 Å.", "These energies put the crystal 33 meV per atom above its competing phases of other formulas, so it is taken as level with them, which narrows the chemical potentials' range or fixes them.", "With the Fermi level less than 0.31 eV below the conduction-band bottom its energy is below zero, so it would form until it had pushed the Fermi level back."]}, "run_times": {"this_property": ["Our DFT code, r²SCAN single point, 2 runs (5 atoms): 7 s (72 k-points) and 12 s (320 k-points) on 4 vCPUs (AMD EPYC).", "Our DFT code, r²SCAN single point with band energies, 2 runs (5 atoms, 72 k-points): 8 s (bands at 28 k-points) and 10 s (bands at 78 k-points) on 4 vCPUs (AMD EPYC).", "Our DFT code, HSE06 single point with band energies (5 atoms, 135 k-points, bands at 6 k-points): 76 s on 16 vCPUs (AMD EPYC).", "Our DFT code, r²SCAN single point with band energies (5 atoms, 144 k-points, bands at 4 k-points): 7 s on 4 vCPUs (AMD EPYC).", "Our DFT code, r²SCAN DFPT Γ-point phonons, permittivity and Born charges with their ground state (5 atoms, 135 k-points, further k-points of its own for the field's response): 27 s on 16 vCPUs (AMD EPYC).", "pydefect, finite-size charge corrections, 10 runs: 2 to 4 s each on 4 vCPUs (AMD EPYC), summing to 31 s.", "Its runs, timed or not, include those on the perfect crystal, and any on an element, but not those behind its hull of competing phases."]}}